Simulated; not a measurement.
{"formula": "BaPtSbO6", "space_group": "P312", "property": "magnetic ordering temperature, exchange couplings and magnons", "method": {"name": "r²SCAN linear response, with a classical Monte Carlo", "program": "The DFT code and UppASD 6.0.2"}, "notes": ["These values belong to the calculated collinear order, which may well not be the real one, and another order would have others.", "The spins are turned slightly, with all the electrons free to relax, and the energy is mapped on E = −Σ J e·e over pairs of unit vectors, so a positive J favours parallel spins.", "The Curie–Weiss temperature is much rougher than an ordering temperature, and can have the wrong sign where couplings compete.", "A coupling's neighbours are the number of such pairs that an atom of its first site has, on average.", "The values leave out spin–orbit coupling.", "The remaining notes are on the crystal's structure and ground state.", "Without a U, r²SCAN can turn an insulating oxide or halide with moments into a metal.", "The magnetic orders were compared without spin–orbit coupling, which is strong on Pt, and can change which is lowest.", "r²SCAN can give a metal moments that are too large, or that the real one lacks, and can choose the wrong order."], "caution": "Some of these results are doubtful; see the notes after them.", "values": {"curie_temperature_K": 18, "mean_field_temperature_K": 29, "curie_weiss_temperature_K": 29, "model_keeps_the_order": true, "magnon_bandwidth_meV": 37, "mean_spins_with_what_they_induce_μB": {"Pt": 1.0}, "chief_couplings": [{"pair": "Pt–Pt", "distance_Å": 5.29, "neighbours": 4, "J_meV": 2.09}, {"pair": "Pt–Pt", "distance_Å": 5.29, "neighbours": 2, "J_meV": -0.66}, {"pair": "Pt–Pt", "distance_Å": 7.86, "neighbours": 12, "J_meV": {"from": -0.21, "to": 0.17}}, {"pair": "Pt–Pt", "distance_Å": 9.16, "neighbours": 4, "J_meV": 0.06}, {"pair": "Pt–Pt", "distance_Å": 9.16, "neighbours": 2, "J_meV": 0.01}]}, "structure": {"cell": {"a": 5.289, "c": 5.819}, "sites": [["Ba", "1a", 0, 0, 0], ["Pt", "1d", "1/3", "2/3", 0.5], ["Sb", "1f", "2/3", "1/3", 0.5], ["O", "6l", 0.0025, 0.3797, 0.3097]], "relaxed_in": "r²SCAN", "starting_structure": "a calculated one from the Alexandria database"}, "ground_state": {"method": "r²SCAN", "program": "dft", "energy_above_hull_meV_per_atom": 52, "magnetic_order": "ferromagnetic", "kind_of_order_is_decided_in_this_method": false}, "notes_on_the_results": {"notes": ["An oxide or a halide without a gap is often a false metal, whose couplings can be far from the real crystal's.", "In this calculation it is a metal. The moment on O (0.19 μB) counts as induced, and not as a spin. Induced moments are by Hirshfeld's partitioning.", "All of one atom's couplings add up to: Pt +7.52 meV. The model fades them out between 12 and 24 Å, and each sum is of the faded ones, though the chief couplings are given whole. Pairs that the crystal's symmetry relates have different couplings in this order, which no Heisenberg model on a rigid lattice would give. One cause may be that the order strains the cell, so that the pairs' lengths differ from those listed by up to 0.11 Å. The couplings are therefore averaged for all but the magnons, and then add up to: Pt +7.52 meV.", "In the model this order is stable against every small turn, so no spiral, canting or other order lies lower.", "Moments this small change their size as they turn, which the model leaves out, so the temperatures may be wrong by a factor of two or more.", "The magnons are from linear spin-wave theory without anisotropy, and some spins twist almost freely, at least in one direction, so no stiffness is given for the long waves. The higher magnons would be broadened by the electrons' spin flips. The model holds these small moments at a fixed size, so its magnons may be far off.", "The response is on a k-mesh of 768 points, with a smearing of 0.1 eV.", "A metal's distant couplings converge slowly. In our test on 142 metals of up to 16 atoms, by the force theorem, a k-mesh 1.5 times as fine, with the couplings faded out by 36 Å, changed the mean-field temperature by a median 1%. It changed those stiffnesses and magnon speeds that we would give as values by a median 3%, and one in ten by over 14%, and it reversed the order's stability against small turns in 9 of the metals.", "The remaining notes are on the crystal's structure and ground state.", "The magnetic order is undecided, since the lowest states are too close to rank with confidence.", "A distortion to a lower symmetry strains the crystal by up to 1.5% and shifts atoms by up to 0.04 Å, which is averaged out in the structure that is given."]}, "run_times": {"this_property": ["r²SCAN single point (9 atoms, 5×5×5 k-mesh, spin-polarised, light settings): 24 s on 4 vCPUs (AMD EPYC).", "r²SCAN single point with exchange couplings (9 atoms, 768 k-points, spin-polarised): 8.4 min on 8 vCPUs (Intel Xeon).", "UppASD, classical Heisenberg Monte Carlo temperature scan with the model's ground state and spin waves (1 spin and 208 couplings per cell, supercells of some thousands of spins): 2.0 min on 2 vCPUs (AMD EPYC).", "Together these used 73 vCPU-minutes."]}}